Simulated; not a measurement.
{"formula": "Cs2BiCuBr6", "space_group": "Fm-3m", "property": "effective masses", "method": {"name": "r²SCAN+rVV10 without spin–orbit coupling or phonons, as the bare bands' conductivity masses, averaged over each edge's carriers at 300 K", "program": "The DFT code and BoltzTraP2 26.3.1", "known_error": "Without spin–orbit coupling, masses in compounds of Tl, Pb, Bi, Po or At can be far off, and in our tests on two lead chalcogenides were about four times the measured ones or more."}, "notes": ["The distance to the next band is the least at one k-point, among the states within 0.1 eV of the edge.", "Spin–orbit coupling on its heavy atoms can change the masses markedly.", "The remaining notes are on the crystal's structure and ground state.", "r²SCAN binds monovalent Cu in halides too weakly against divalent Cu and the metal, by 0.3 to 0.5 eV for each Cu atom in our tests against measurement. So it makes the real CuCl, CuBr and CuI unstable, and halides with less Cu too stable.", "r²SCAN+rVV10 puts Cu's and Ag's filled d levels too high, so such a compound's gap is typically 1 to 2 eV too narrow, and can close.", "With spin–orbit coupling a gap in r²SCAN+rVV10 is usually too narrow, so it needn't be nearer the real one than the gap without."], "values": {"electron_mass_mₑ": 0.29, "electron_density_of_states_mass_mₑ": 0.75, "effective_density_of_conduction_states_at_300_K_per_cm3": 1.6e+19, "conduction_bottom_at": "L", "distance_to_the_next_conduction_band_eV": 2.14, "hole_mass_mₑ": 0.48, "hole_density_of_states_mass_mₑ": 1.3, "effective_density_of_valence_states_at_300_K_per_cm3": 3.9e+19, "valence_top_at": "X", "distance_to_the_next_valence_band_eV": 0.27}, "structure": {"cell": {"a": 10.953}, "sites": [["Cs", "8c", 0.25, 0.25, 0.25], ["Bi", "4a", 0, 0, 0], ["Cu", "4b", 0.5, 0.5, 0.5], ["Br", "24e", 0.2609, 0, 0]], "relaxed_in": "r²SCAN+rVV10", "starting_structure": "a calculated one from the Alexandria database"}, "ground_state": {"method": "r²SCAN+rVV10", "program": "dft", "energy_above_hull_meV_per_atom": 12, "magnetic_order": "none"}, "run_times": {"this_property": ["r²SCAN+rVV10 single point with band energies (10 atoms, 3×3×3 k-mesh, bands at 16 k-points): 10 s on 4 vCPUs (Intel Xeon).", "r²SCAN+rVV10 single point with band energies, 5 runs (10 atoms, 3×3×3 k-mesh): from 4 s (bands at 154 k-points) to 11 s (bands at 320 k-points) on 16 vCPUs (AMD EPYC), summing to 38 s.", "BoltzTraP2, band interpolation and Boltzmann transport (10 atoms, 3 bands, 407 irreducible k-points): 8 s on 4 vCPUs (Intel Xeon).", "Together these used 11 vCPU-minutes."]}}